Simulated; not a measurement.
{"formula": "Ce2NiGa10", "space_group": "I4/mmm", "property": "orbital make-up of the electronic states", "method": {"name": "r²SCAN, with Löwdin's projections of the states", "program": "our DFT code", "known_error": "In our tests on 61 crystals, our DFT code and VASP agreed within 0.05 eV on a centre and 1 point on a share nine times in ten, but another choice of orbitals often changes a share by 10 to 60% of itself, and typically moves a centre by 0.1 eV, or by 0.3 for an early metal's d and 0.7 for a metal's p."}, "notes": ["Our DFT code projects the states on free atoms' orbitals, made orthogonal by Löwdin's method, and our own script averages over energy, so counts and shares are approximate.", "A shell's centre is the mean energy of the middle 80% of its filled states, over all its element's atoms, and its marks are the means around their 10% and 90% points. Its count includes its share of the bonds, so a formally empty shell has one too.", "Energies are from the Fermi level, and states are counted down to −12 eV, or −17 for Ce 5d, Ga 4s and Ga 4p. A shell may have gaps between its marks, so its centre is a mean and needn't be a level. Weight in a distant band can pull a mark far out, and the centre too.", "Densities of states are of both spins, and are converged to about 5%, except beside narrow peaks and in dips. Those at the Fermi level are averaged over about 0.1 eV, so beside a steep edge they take in its tail.", "The rest of the states lies in shells that aren't named, such as most elements' outer s, or in no orbital, as between the atoms. Most metals' empty p shells aren't projected on, so their neighbours' counts and shares take in part of that weight.", "The d shell of Ce is wide enough to take in part of the neighbours' states, so its weight in the filled states and at the Fermi level can be too high.", "These states are calculated without spin–orbit coupling, which would split Ce 4f.", "The remaining notes are on the crystal's structure and ground state.", "r²SCAN leaves the 4f electron of trivalent Ce at the Fermi level, which can make an insulator a metal. A partly filled 4f shell has several states in r²SCAN, and a calculation can end in one that is up to 0.1 eV per atom above the lowest.", "r²SCAN can give a metal moments that are too large, or that the real one lacks, and can choose the wrong order."], "caution": "The crystal's structure or ground state is in some doubt; see the notes after the results.", "structure": {"cell": {"a": 4.317, "c": 25.992}, "sites": [["Ce", "4e", 0, 0, 0.1423], ["Ni", "2a", 0, 0, 0], ["Ga", "4d", 0, 0.5, 0.25], ["Ga", "4e", 0, 0, 0.3035], ["Ga", "4e", 0, 0, 0.3963], ["Ga", "8g", 0, 0.5, 0.0487]], "relaxed_in": "r²SCAN", "starting_structure": "a calculated one from the Materials Project"}, "values": {"filled_shells": {"Ce 5d": {"electrons_per_atom": 2.1, "centre_eV": -2.95, "lower_mark_eV": -7.8, "upper_mark_eV": -0.7}, "Ce 4f": {"electrons_per_atom": 1.2, "centre_eV": -0.52, "lower_mark_eV": -1.5, "upper_mark_eV": -0.3}, "Ni 3d": {"electrons_per_atom": 8.9, "centre_eV": -2.27, "lower_mark_eV": -3.4, "upper_mark_eV": -1.4}, "Ga 4s": {"electrons_per_atom": 1.0, "centre_eV": -7.07, "lower_mark_eV": -10.4, "upper_mark_eV": -2.7}, "Ga 4p": {"electrons_per_atom": 2.1, "centre_eV": -3.87, "lower_mark_eV": -8.7, "upper_mark_eV": -1.0}}, "states_at_the_fermi_level_per_eV_per_atom": 0.23, "mean_states_per_eV_per_atom_in_ranges_from_the_fermi_level": {"−1.5 to 0 eV": 0.43, "−0.3 to 0 eV": 0.26, "0 to 0.3 eV": 0.31, "0 to 1.5 eV": 1.23}, "shares_at_the_fermi_level_percent": {"Ga 4p": 38, "Ce 4f": 24, "Ga 4s": 14, "Ce 5d": 13, "Ni 3d": 8, "the rest": 3}, "states_at_the_fermi_level_per_eV_per_atom_of_its_element": {"Ce 5d": 0.2, "Ce 4f": 0.35, "Ni 3d": 0.23, "Ga 4s": 0.042, "Ga 4p": 0.12}}, "ground_state": {"method": "r²SCAN", "program": "our DFT code", "energy_above_hull_meV_per_atom": 0, "magnetic_order": "antiferromagnetic", "kind_of_order_is_decided_in_this_method": false}, "notes_on_the_results": {"notes": ["Within 1.5 eV of the Fermi level the density of states, per eV and atom and averaged over about 0.1 eV, is highest (2.71) at +1.45 eV. Within 1.5 eV of the Fermi level it is lowest (0.21) at −0.05 eV.", "The remaining notes are on the crystal's structure and ground state.", "The magnetic order is undecided, since the lowest states are too close to rank with confidence.", "A distortion to a lower symmetry strains the crystal by up to 0.5% and shifts atoms by up to 0.02 Å, which is averaged out in the structure that is given."]}, "run_times": {"this_property": ["Our DFT code, r²SCAN single point with density of states (26 atoms, 324 k-points, 2,048-point k-mesh for the density of states, spin-polarised): 62 min on 16 vCPUs (AMD EPYC)."]}}